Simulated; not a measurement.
{"formula": "La2Ag2Ga3", "space_group": "C2/m", "property": "relaxed structure and formation energy", "method": {"name": "r²SCAN", "program": "dft", "known_error": "On alloys and other crystals with few anions or none in our tests, it missed measured formation enthalpies by 0.05 eV per atom and volumes by 1.5% on average. Its competing phases and elements may have used any of our builds. Put on one zero, their energies agreed within 0.13 meV per atom in nine of ten, but about one magnetic run in fifty ended in another state."}, "notes": ["A learned potential took the relaxation's first steps, and DFT finished it. No distortion of lower symmetry was looked for, except any that an order of spins or orbitals brings, so the crystal may be unstable against one.", "The hull is built from a list of measured and predicted phases of these elements, in the same method. Most of those were relaxed by a learned potential and then loosely by DFT, which in a few left the potential's cell as it was.", "In our tests the cohesive energies of 22 transition metals missed by 0.4 eV per atom on average, and a compound carries its elements' errors in proportion.", "The states at the Fermi level are averaged over about 0.1 eV.", "A label such as Ga1 counts that element's sites, in the structure's order.", "The formation energy is relative to double hcp La, fcc Ag and α-Ga.", "Our list of phases has no other structure of this formula, so none was compared."], "values": {"formation_energy_eV_per_atom": -0.479, "energy_above_hull_meV_per_atom": 132, "cohesive_energy_eV_per_atom": 3.64, "band_gap_eV": 0.0, "states_at_fermi_level_per_eV_per_atom": 0.57, "unenhanced_sommerfeld_coefficient_mJ_per_K2_per_mol_of_atoms": 1.35, "density_g_per_cm3": 7.46, "volume_Å3_per_atom": 22.34, "magnetic_order": "none", "dimensions_of_bonding": 3, "is_polar": false, "nearest_neighbours_Å": {"Ga–Ga": 2.55, "Ag–Ga": 2.7, "La–Ga": 3.21}, "neighbours": {"La": "8 Ga at 3.21 to 3.52 Å, 5 Ag (3 at 3.22, 1 at 3.33 and 1 at 3.37 Å) and 3 La (2 at 3.76 and 1 at 3.95 Å)", "Ag": "5 Ga (2 at 2.70, 1 at 2.84 and 2 at 3.01 Å) and 5 La (3 at 3.22, 1 at 3.33 and 1 at 3.37 Å)", "Ga1": "2 Ga at 2.60 Å (180° apart), 4 Ag at 3.01 Å and 6 La (2 at 3.48 and 4 at 3.52 Å)", "Ga2": "2 Ga at 2.55 and 2.60 Å, 3 Ag (2 at 2.70 and 1 at 2.84 Å) and 5 La (2 at 3.21, 2 at 3.39 and 1 at 3.47 Å)"}, "shortest_distances_of_other_pairs_Å": {"Ag–Ag": 3.84}, "lowest_mixture_of_other_formulas": [{"formula": "LaGa2", "space_group": "P6/mmm", "share_of_atoms": 0.643, "formation_energy_eV_per_atom": -0.819, "structure_is_from": "the Materials Project"}, {"formula": "La14Ag51", "space_group": "P-6", "share_of_atoms": 0.332, "formation_energy_eV_per_atom": -0.253, "structure_is_from": "the Materials Project"}, {"formula": "Ag", "share_of_atoms": 0.025}], "energy_above_that_mixture_meV_per_atom": 132}, "structure": {"cell": {"a": 10.856, "b": 4.628, "c": 6.703, "beta": 111.78}, "sites": [["La", "4i", 0.345, 0, 0.2263], ["Ag", "4i", 0.3501, 0, 0.7327], ["Ga", "2a", 0, 0, 0], ["Ga", "4i", 0.0888, 0, 0.4175]], "relaxed_in": "r²SCAN", "before_relaxation": {"source": "a calculated one from the Alexandria database", "space_group": "C2/m", "cell": {"a": 10.839, "b": 4.656, "c": 6.767, "beta": 111.19}, "sites": [["La", "4i", 0.3444, 0, 0.229], ["Ag", "4i", 0.3525, 0, 0.7387], ["Ga", "2a", 0, 0, 0], ["Ga", "4i", 0.0915, 0, 0.4212]]}}, "notes_on_the_results": {"notes": ["No lower state came from starting with parallel or opposed spins."]}, "run_times": {"relaxation_and_ground_state": ["The learned potential PET-MAD, first guess at the structure, which DFT may not use (7 atoms): 15 s on 4 vCPUs (AMD EPYC).", "r²SCAN single point, 7 runs (7 atoms): from 12 s (240 k-points, light settings) to 52 s (240 k-points, spin-polarised, light settings) on 4 vCPUs (Intel Xeon), summing to 3.7 min.", "r²SCAN single point, 5 runs: from 11 s (7 atoms, 576 k-points) to 36 s (14 atoms, 120 k-points, spin-polarised, light settings) on 16 vCPUs (Intel Xeon), summing to 2.0 min.", "r²SCAN relaxation (7 atoms, 288 k-points, 7 steps): 18 s on 16 vCPUs (Intel Xeon).", "r²SCAN single point with band energies (7 atoms, 288 k-points, bands at 424 k-points): 16 s on 16 vCPUs (Intel Xeon).", "Together these used 58 vCPU-minutes."]}}